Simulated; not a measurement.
{"formula": "Tl2BaTiS4", "space_group": "Pmn2_1", "property": "relaxed structure and formation energy", "method": {"name": "r²SCAN+rVV10", "program": "our DFT code"}, "notes": ["A learned potential took the relaxation's first steps, and DFT finished it. No distortion of lower symmetry was looked for, except any that an order of spins or orbitals brings, so the crystal may be unstable against one.", "The values with spin–orbit coupling rest on a further run, with no atom moved. All the others leave it out. In our tests on six compounds, our DFT code and VASP differed by 0.01 eV per atom on average in the coupling's effect on the formation energy.", "The hull is built from a list of measured and predicted phases of these elements, in the same method. Most of those were relaxed by a learned potential and then loosely by DFT, which in a few left the potential's cell as it was.", "In our tests the cohesive energies of 22 transition metals missed by 0.4 eV per atom on average, and a compound carries its elements' errors in proportion.", "Without spin–orbit coupling, which lowers free atoms of Tl, Pb, Bi and Po, the cohesive energy is too high.", "A label such as S1 counts that element's sites, in the structure's order.", "Our list of phases has no other structure of this formula, so none was compared.", "The gap in r²SCAN+rVV10 is typically 20 to 30% too narrow, by our tests.", "With spin–orbit coupling a gap in r²SCAN+rVV10 is usually too narrow, so it needn't be nearer the real one than the gap without."], "values": {"formation_energy_eV_per_atom": -1.313, "energy_above_hull_meV_per_atom": 91, "cohesive_energy_eV_per_atom": 4.33, "band_gap_eV": 2.03, "gap_is_direct": false, "least_direct_gap_eV": 2.12, "density_g_per_cm3": 4.9, "volume_Å3_per_atom": 30.62, "magnetic_order": "none", "formation_energy_with_spin_orbit_eV_per_atom": -1.279, "band_gap_with_spin_orbit_eV": 1.92, "least_direct_gap_with_spin_orbit_eV": 2.02, "dimensions_of_bonding": 3, "is_polar": true, "nearest_neighbours_Å": {"Ti–S": 2.27, "Tl–S": 2.81, "Ba–S": 3.06}, "neighbours": {"Tl": "4 S at 2.81 to 3.19 Å and 1 Tl at 3.30 Å [TlS₄, all to one side, with angles of 72 to 155°; 1 more S at 3.66 Å]", "Ba": "5 S at 3.06 to 3.17 Å", "Ti": "4 S (3 at 2.27 and 1 at 2.28 Å) [TiS₄ tetrahedron, angles 103 to 117°]", "S1": "1 Ti at 2.28 Å and 2 Ba at 3.15 and 3.17 Å", "S2": "1 Ti at 2.27 Å, 2 Tl at 2.81 Å and 1 Ba at 3.06 Å", "S3": "1 Ti at 2.27 Å, 3 Tl (1 at 3.08, 1 at 3.15 and 1 at 3.19 Å) and 1 Ba at 3.10 Å"}, "shortest_distances_of_other_pairs_Å": {"Tl–Ti": 3.83, "Ba–Ti": 3.94}, "lowest_mixture_of_other_formulas": [{"formula": "Tl4TiS4", "space_group": "P2_1/c", "share_of_atoms": 0.562, "formation_energy_eV_per_atom": -0.832, "structure_is_from": "the Materials Project"}, {"formula": "Ba2TiS4", "space_group": "Pnma", "share_of_atoms": 0.438, "formation_energy_eV_per_atom": -2.139, "structure_is_from": "the Materials Project"}], "energy_above_that_mixture_meV_per_atom": 91}, "structure": {"cell": {"a": 8.256, "b": 9.588, "c": 6.189}, "sites": [["Tl", "4b", 0.2001, 0.1376, 0], ["Ba", "2a", 0, 0.4108, 0.4735], ["Ti", "2a", 0, 0.7111, 0.9091], ["S", "2a", 0, 0.4775, 0.9746], ["S", "2a", 0, 0.7269, 0.5438], ["S", "4b", 0.2355, 0.8183, 1.003]], "relaxed_in": "r²SCAN+rVV10", "before_relaxation": {"source": "a calculated one from the Alexandria database", "space_group": "Pmn2_1", "cell": {"a": 8.484, "b": 9.683, "c": 6.291}, "sites": [["Tl", "4b", 0.2059, 0.1408, 0], ["Ba", "2a", 0, 0.4071, 0.4722], ["Ti", "2a", 0, 0.7054, 0.9031], ["S", "2a", 0, 0.4737, 0.9717], ["S", "2a", 0, 0.7214, 0.5417], ["S", "4b", 0.2303, 0.8131, 0.9952]]}}, "notes_on_the_results": {"notes": ["Through its 4 S, Tl shares edges with 2 Tl and 1 Ti, and corners with 3 Tl (Tl–S–Tl 124 to 155°), 4 Ba and 2 Ti. Through its 5 S, Ba shares an edge with 1 Ti, and corners with 8 Tl, 2 Ba (Ba–S–Ba 157°) and 3 Ti. Through its 4 S, Ti shares edges with 2 Tl and 1 Ba, and corners with 4 Tl and 3 Ba.", "The formation energy is relative to hcp Tl, bcc Ba, ω-Ti (lower in r²SCAN+rVV10 than its usual form) and orthorhombic S₈.", "No moments survive from a start with parallel spins.", "The band gap is indirect, from the zone-boundary point k = (0, 0.5, 0) to the zone-boundary point k = (0.5, 0, 0). The least direct gap lies at a point near k = (0, 0.44, 0.4). Here k is in the reciprocal axes of the conventional cell."], "on_the_method": {"known_error": "On compounds with a large volume per atom in our tests, it missed measured formation enthalpies by 0.06 eV per atom and volumes by 1.7% on average. Its competing phases and elements may have used any of our builds. Put on one zero, their energies agreed within 0.13 meV per atom in nine of ten, but about one magnetic run in fifty ended in another state."}}, "run_times": {"relaxation_and_ground_state": ["The learned potential PET-MAD, first guess at the structure, which DFT may not use (16 atoms): 12 s on 4 vCPUs (AMD EPYC).", "Our DFT code, r²SCAN+rVV10 single point, 2 runs (16 atoms): 13 s (12 k-points) and 44 s (24 k-points, spin-polarised) on 4 vCPUs (Intel Xeon).", "Our DFT code, r²SCAN+rVV10 relaxation, 2 runs (16 atoms): 16 s (72 k-points, 2 steps) and 23 s (24 k-points, 7 steps) on 16 vCPUs (Intel Xeon).", "Our DFT code, r²SCAN+rVV10 single point with band energies, 2 runs (16 atoms, 24 k-points): 19 s (bands at 32 k-points) and 23 s (bands at 58 k-points) on 16 vCPUs (Intel Xeon).", "Our DFT code, r²SCAN+rVV10 single point with band energies (16 atoms, 24 k-points, bands at 7 k-points): 22 s on 4 vCPUs (Intel Xeon).", "Our DFT code, r²SCAN+rVV10+SOC single point with band energies, 2 runs (16 atoms, 12 k-points): 24 s (with a search for the band edges over many further k-points) and 53 s (bands at 13 k-points) on 16 vCPUs (Intel Xeon).", "Together these used 48 vCPU-minutes."]}}